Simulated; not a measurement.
{"formula": "Cu2O(SeO3)", "space_group": "P2_1/c", "property": "a calculation that gave no result", "of": {"calculation": "magnetocrystalline anisotropy", "settings": {"functional": "r2SCAN", "self-consistent": false}}, "method": {"name": "magnetocrystalline anisotropy, for the crystal as relaxed in r²SCAN+U (U = 3 eV on Cu)", "program": "dft"}, "notes": ["The remaining notes are on the crystal's structure and ground state.", "In our tests on ten oxides and oxychlorides of divalent Cu, the gap in r²SCAN with a U missed measured ones by 0.4 eV on average, and was from 1.0 too narrow to 0.4 too wide.", "r²SCAN+U can choose the wrong magnetic order, or give one to a crystal that really has none."], "structure": {"cell": {"a": 6.979, "b": 5.97, "c": 10.756, "beta": 127.98}, "sites": [["Cu", "2a", 0, 0, 0], ["Cu", "2b", 0.5, 0, 0], ["Cu", "4e", 0.0067, 0.2049, 0.2593], ["Se", "4e", 0.3332, 0.5768, 0.098], ["O", "4e", 0.0881, 0.563, 0.8991], ["O", "4e", 0.1528, 0.0315, 0.8997], ["O", "4e", 0.2376, 0.7161, 0.6572], ["O", "4e", 0.453, 0.2131, 0.4012]], "relaxed_in": "r²SCAN+U (U = 3 eV on Cu)", "starting_structure": "a calculated one from the Materials Project"}, "ground_state": {"method": "r²SCAN+U", "program": "dft", "energy_above_hull_meV_per_atom": 0, "magnetic_order": "antiferromagnetic"}, "notes_on_the_results": {"notes": ["The anisotropy is not settled, since the spins' response to spin–orbit coupling comes out unstable. An unstable response may be the method's fault, or the calculated collinear order may be no minimum."]}, "run_times": {"this_calculation": ["r²SCAN single point with force-theorem magnetic anisotropy, stopped by an error, 3 runs (28 atoms, 36 k-points, spin-polarised): 77 s to 1.7 min each on 16 vCPUs (AMD EPYC), summing to 4.3 min."]}}